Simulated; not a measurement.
{"formula": "La2Zn4Ge3Si", "space_group": "P-4m2", "property": "electric field gradients and quadrupole couplings", "method": {"name": "r²SCAN", "program": "dft", "known_error": "In our tests on 74 crystals, 83 quadrupole couplings of various elements lay typically 10% from the measured ones, and within 25% four times in five, though small ones can be far off."}, "notes": ["The gradients are for atoms at rest. Vzz is the tensor's principal value of largest size. A coupling is the size of eQVzz/h, for the isotope's tabulated quadrupole moment Q (Stone, IAEA, INDC(NDS)-0833, 2021). A site's number counts its element's sites in the structure's order."], "caution": "Some of these results are doubtful; see the notes after them.", "values": {"sites": {"La": {"Vzz_1e21_V_per_m2": 2.55, "asymmetry": 0.23, "Vzz_axis": "along c (towards a neighbouring Zn)", "isotope": "139La", "quadrupole_coupling_size_MHz": 12.7, "highest_NQR_line_MHz": 2.71}, "Zn1": {"Vzz_1e21_V_per_m2": -2.06, "asymmetry": 0.0, "isotope": "67Zn", "quadrupole_coupling_size_MHz": 6.06, "highest_NQR_line_MHz": 1.82}, "Zn2": {"Vzz_1e21_V_per_m2": -2.04, "asymmetry": 0.0, "isotope": "67Zn", "quadrupole_coupling_size_MHz": 6.03, "highest_NQR_line_MHz": 1.81}, "Zn3": {"Vzz_1e21_V_per_m2": -1.0, "asymmetry": 0.88, "isotope": "67Zn", "quadrupole_coupling_size_MHz": 2.96, "highest_NQR_line_MHz": 0.8}, "Ge1": {"Vzz_1e21_V_per_m2": -12.3, "asymmetry": 0.0, "isotope": "73Ge", "quadrupole_coupling_size_MHz": 58.4, "highest_NQR_line_MHz": 9.74}, "Ge2": {"Vzz_1e21_V_per_m2": 0.57, "asymmetry": 0.02, "isotope": "73Ge", "quadrupole_coupling_size_MHz": 2.72, "highest_NQR_line_MHz": 0.454}, "Si": {"Vzz_1e21_V_per_m2": -4.37, "asymmetry": 0.0}}}, "structure": {"cell": {"a": 4.43, "c": 9.99}, "sites": [["La", "2g", 0, 0.5, 0.257], ["Zn", "1a", 0, 0, 0], ["Zn", "1b", 0.5, 0.5, 0], ["Zn", "2g", 0, 0.5, 0.6207], ["Ge", "1c", 0.5, 0.5, 0.5], ["Ge", "2g", 0, 0.5, 0.8661], ["Si", "1d", 0, 0, 0.5]], "relaxed_in": "r²SCAN", "starting_structure": "a calculated one from the Alexandria database"}, "ground_state": {"method": "r²SCAN", "program": "dft", "energy_above_hull_meV_per_atom": 45, "magnetic_order": "none"}, "notes_on_the_results": {"notes": ["At Zn1, Zn2, Zn3, Ge1, Ge2 and Si, a coarser mesh of k-points may change the gradient by up to a quarter, or by 0.04 × 10²¹ V/m² where it is small.", "Where the asymmetry is near 1, Vzz's sign and axis say little."]}, "run_times": {"this_property": ["r²SCAN single point with electric field gradients (10 atoms, 2,028 k-points): 30 s on 16 vCPUs (AMD EPYC).", "r²SCAN single point with electric field gradients (10 atoms, 968 k-points): 54 s on 4 vCPUs (AMD EPYC).", "Together these used 12 vCPU-minutes."]}}